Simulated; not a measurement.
{"title": "Si in place of As, by its depth in GaAs(110)", "sort": "surface segregation", "process": "epitaxy on GaAs from the vapour, or its doping, pretreatment or contamination", "equation": "Si (deep) + As (shallow) → Si (shallow) + As (deep)", "surface": "GaAs(110): unreconstructed, and the face of cleavage rather than the usual one of growth. It is clean.", "series": [{"series": "surface segregation, as its sublattice changes (dopant: Si; crystal: GaAs; face: (110); cover: none)", "what_changes": "its sublattice", "here": "anion sites"}, {"series": "surface segregation, as the dopant changes (its sublattice: anion sites; crystal: GaAs; face: (110); cover: none)", "what_changes": "the dopant", "here": "Si"}, {"series": "surface segregation, as the face changes (dopant: Si; its sublattice: anion sites; crystal: GaAs; cover: none)", "what_changes": "the face", "here": "(110)"}, {"series": "surface segregation, as the crystal changes (dopant: Si; its sublattice: anion sites; face: (110); cover: none)", "what_changes": "the crystal", "here": "GaAs"}], "method": {"slab": "The slab has 9 atomic layers, and was built at the bulk's r²SCAN+rVV10 lattice constants. Its lowest layer is held, as is the underside's ending of H. The top's reconstruction and cover were chosen, and weren't tested against others. The dopant was relaxed from the lattice's sites, and from those with four neighbours in the lattice also with one bond stretched. No other form, such as an interstitial, was searched for. For this record DFT relaxed all but the 24 held atoms of the slab's 120 (Ga₅₄SiAs₅₃H₁₂), in a periodic cell of 11.98 by 11.30 Å at 90° (1.35 nm²) that is 30 Å high.", "dft": "Plane-wave PAW DFT in our DFT code, with a cutoff of 510 eV (around which the plane waves fade out), a 2×2 mesh of k-points shifted from Γ by 0.5 and 0.5 of a step, Gaussian smearing of 0.02 eV and a dipole correction. Structures were converged on r²SCAN+rVV10's own forces, to 0.03 eV/Å unless a doubt says otherwise, by our optimiser, in which a learned potential only chooses the next point. Each energy is then a single point with a search for lower electronic states, magnetic ones included. The values in HSE06-D3(BJ), rev-vdW-DF2 and RPBE are such single points on r²SCAN+rVV10's structures, and not those methods' own minima or saddles. RPBE has no dispersion term, so can put a state that dispersion binds, as it does a large adsorbed molecule, far too high. The values on a finer k-mesh are single points on the same structures.", "search": "Each slab was relaxed by DFT from the built lattice, with no search for rebuilt forms, so a lower form may exist.", "warnings": "The optimiser's points go through the program's interface for dynamics, which can warn of a trajectory's energy whenever the search jumps to an unrelated structure. A real change of electronic state at a given structure shows against its single point, and is then listed as a doubt."}, "known_errors": ["This sort of step missed our check against measurements. Against 6 measured segregation enthalpies on Si(001) and Ge(001), r²SCAN+rVV10 was off by 0.29 eV on average (53% of their mean size), and too low in 4. On the same structures the error was 0.30 eV (53%) in HSE06-D3(BJ), 0.26 eV (47%) in rev-vdW-DF2, 0.28 eV (51%) in RPBE. Of 9 differences over 0.3 eV between those cases, r²SCAN+rVV10 had the right sign in 8, and was off by 0.39 eV (72%) on average. The references are all one laboratory's, from growth that may not have reached equilibrium, and no compound was checked.", "On our structures, mostly of non-metals, VASP's single points repeated 133 of r²SCAN+rVV10's barriers to 0.008 eV on average (1% of their mean size), and 159 reaction energies to 0.012 eV (1%). A finer k-mesh moved such values by under 0.01 eV on average (under 1%), and by 0.17 eV at most.", "Segregation energies can depend more on the k-mesh than that average, where the dopant gives a carrier. A dopant can also give its carrier to the surface's own states, and its energy then needn't have levelled off by the deep reference's layer.", "Energies are electronic ones, extrapolated to no smearing, with no zero-point, thermal or entropy terms and no spin–orbit coupling. They hold for this slab and coverage, and the slab's size wasn't varied for this case."], "values": [{"quantity": "segregation energy to the top atomic layer", "definition": "The neutral slab's energy with the Si atom there, less that with it in the sixth atomic layer, so it's negative where the shallower site is favoured. There is one Si atom to 135 Å² of the face, so neither state is the dilute bulk's.", "eV": {"r²SCAN+rVV10": 0.06, "HSE06-D3(BJ)": -0.24, "rev-vdW-DF2": 0.34, "RPBE": 0.33, "r²SCAN+rVV10 on a finer k-mesh": 0.06}, "agreement": "The slab's 3 methods with dispersion disagree on the sign, and span 0.58 eV. RPBE, without dispersion, has the same sign as r²SCAN+rVV10."}, {"quantity": "segregation energy to the second atomic layer", "definition": "As for the value before, at this site.", "eV": {"r²SCAN+rVV10": -0.04, "HSE06-D3(BJ)": -0.08, "rev-vdW-DF2": 0.01, "RPBE": 0.02, "r²SCAN+rVV10 on a finer k-mesh": -0.05}, "agreement": "The slab's 3 methods with dispersion lie on both sides of zero, and span 0.09 eV."}, {"quantity": "segregation energy to the third atomic layer", "definition": "As for the value before, at this site.", "eV": {"r²SCAN+rVV10": 0.0, "HSE06-D3(BJ)": -0.02, "rev-vdW-DF2": 0.03, "RPBE": 0.04, "r²SCAN+rVV10 on a finer k-mesh": 0.0}, "agreement": "The slab's 3 methods with dispersion lie on both sides of zero, and span 0.05 eV."}, {"quantity": "segregation energy to the fourth atomic layer", "definition": "As for the value before, at this site.", "eV": {"r²SCAN+rVV10": -0.03, "HSE06-D3(BJ)": -0.04, "rev-vdW-DF2": -0.01, "RPBE": 0.0, "r²SCAN+rVV10 on a finer k-mesh": -0.03}, "agreement": "The slab's 3 methods with dispersion agree on the sign, and span 0.03 eV."}], "notes": ["HSE06-D3(BJ)'s values are less sure, since the program warned of the state “Si in the second atomic layer”, the state “Si in the third atomic layer”, the state “Si in the fourth atomic layer” and the state “Si in the sixth atomic layer” (gap may close)."], "states": {"about": "All of these are r²SCAN+rVV10's, unless a key names another method. An atom's number is its place in the cell, and a bonded neighbour is any atom within about 1.3 times the sum of the covalent radii, which at a saddle can be a mere contact. Atoms' moments are Hirshfeld's. A slab's gap and edges are those of the whole thin slab at its k-points, surface states and underside included, so they aren't the material's own. Those points omit Γ, so they can overstate even the slab's gap, and serve only to compare states. The dipole is the whole cell's, and is positive where its positive end is on top.", "each": [{"state": "Si in the top atomic layer", "formula": "Ga₅₄SiAs₅₃H₁₂", "forms_relaxed_by_dft": 1, "bonded_neighbours_Å": {"Si2": "Ga4 2.36, Ga5 2.36, Ga14 2.42"}, "bader_charges_e": {"Si2": -0.2}, "moments_muB": {"cell": 1.0, "Si2": 0.63}, "gap_eV": {"r²SCAN+rVV10": 1.08, "HSE06-D3(BJ)": 1.41}, "band_edges_from_the_vacuum_eV": {"r²SCAN+rVV10": {"highest_filled": -5.24, "lowest_empty": -4.16}, "HSE06-D3(BJ)": {"highest_filled": -5.39, "lowest_empty": -3.98}}, "dipole_e_Å": -0.08, "positions_Å": "Si2 3.99 1.41 23.29; Ga4 1.89 2.39 22.86; Ga5 6.10 2.39 22.86; Ga14 3.99 -0.04 21.36"}, {"state": "Si in the second atomic layer", "formula": "Ga₅₄SiAs₅₃H₁₂", "forms_relaxed_by_dft": 2, "bonded_neighbours_Å": {"Si17": "Ga5 2.37, Ga21 2.38, Ga20 2.38, Ga29 2.39"}, "bader_charges_e": {"Si17": -0.17}, "moments_muB": {"cell": 0.97}, "gap_eV": {"r²SCAN+rVV10": 0.06, "HSE06-D3(BJ)": 0.15}, "band_edges_from_the_vacuum_eV": {"HSE06-D3(BJ)": {"highest_filled": -5.53, "lowest_empty": -5.38}}, "dipole_e_Å": -0.27, "positions_Å": "Ga5 5.98 2.43 22.78; Si17 5.99 4.22 21.24; Ga20 4.04 5.58 21.38; Ga21 7.94 5.58 21.38; Ga29 5.99 2.80 19.32"}, {"state": "Si in the third atomic layer", "formula": "Ga₅₄SiAs₅₃H₁₂", "forms_relaxed_by_dft": 2, "bonded_neighbours_Å": {"Si26": "Ga38 2.37, Ga29 2.38, Ga28 2.38, Ga14 2.40"}, "bader_charges_e": {"Si26": -0.18}, "moments_muB": {"cell": 0.83}, "gap_eV": {"r²SCAN+rVV10": 0.04, "HSE06-D3(BJ)": 0.11}, "band_edges_from_the_vacuum_eV": {"HSE06-D3(BJ)": {"highest_filled": -5.48, "lowest_empty": -5.37}}, "dipole_e_Å": -0.22, "positions_Å": "Ga14 3.99 0.04 21.30; Si26 3.99 1.34 19.27; Ga28 2.05 2.72 19.24; Ga29 5.93 2.72 19.24; Ga38 3.99 -0.02 17.33"}, {"state": "Si in the fourth atomic layer", "formula": "Ga₅₄SiAs₅₃H₁₂", "forms_relaxed_by_dft": 2, "bonded_neighbours_Å": {"Si41": "Ga53 2.36, Ga45 2.37, Ga44 2.38, Ga29 2.38"}, "bader_charges_e": {"Si41": -0.16}, "moments_muB": {"cell": 0.68}, "gap_eV": {"r²SCAN+rVV10": 0.03, "HSE06-D3(BJ)": 0.1}, "dipole_e_Å": -0.16, "positions_Å": "Ga29 5.99 2.81 19.19; Si41 5.99 4.17 17.24; Ga44 4.05 5.54 17.27; Ga45 7.93 5.54 17.27; Ga53 5.99 2.79 15.32"}, {"state": "Si in the sixth atomic layer", "formula": "Ga₅₄SiAs₅₃H₁₂", "forms_relaxed_by_dft": 2, "bonded_neighbours_Å": {"Si65": "Ga77 2.36, Ga53 2.37, Ga69 2.37, Ga68 2.38"}, "bader_charges_e": {"Si65": -0.16}, "moments_muB": {"cell": 0.48}, "gap_eV": {"r²SCAN+rVV10": 0.01, "HSE06-D3(BJ)": 0.08}, "dipole_e_Å": -0.04, "positions_Å": "Ga53 5.98 2.81 15.21; Si65 5.99 4.16 13.26; Ga68 4.05 5.54 13.25; Ga69 7.92 5.54 13.25; Ga77 5.99 2.79 11.34"}]}, "run_times": ["r²SCAN+rVV10 relaxation in our DFT code, with the learned potential PET-MAD choosing the steps, 9 runs (120 atoms): 240 to 633 s each on 32 vCPUs (AMD EPYC).", "r²SCAN+rVV10 single point in our DFT code, with a search for lower electronic states, 9 runs (120 atoms): 159 to 235 s each on 32 vCPUs (AMD EPYC).", "rev-vdW-DF2 single point in our DFT code, with a search for lower electronic states, 5 runs (120 atoms): 92 to 257 s each on 32 vCPUs (AMD EPYC).", "RPBE single point in our DFT code, with a search for lower electronic states, 5 runs (120 atoms): 97 to 172 s each on 32 vCPUs (AMD EPYC).", "HSE06-D3(BJ) single point in our DFT code, with a search for lower electronic states, 3 runs (120 atoms): 37 to 39 s each on one H200.", "r²SCAN+rVV10 single point in our DFT code, with a search for lower electronic states, 5 runs (120 atoms): 309 to 983 s each on 60 vCPUs (AMD EPYC).", "HSE06-D3(BJ) single point in our DFT code, with a search for lower electronic states, 2 runs (120 atoms): 39 to 40 s each on one H100."]}